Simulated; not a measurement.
{"formula": "La2Pd2SiAs", "space_group": "P-6m2", "property": "orbital make-up of the electronic states", "method": {"name": "r²SCAN, with Löwdin's projections of the states", "program": "our DFT code", "known_error": "In our tests on 61 crystals, our DFT code and VASP agreed within 0.05 eV on a centre and 1 point on a share nine times in ten, but another choice of orbitals often changes a share by 10 to 60% of itself, and typically moves a centre by 0.1 eV, or by 0.3 for an early metal's d and 0.7 for a metal's p."}, "notes": ["Our DFT code projects the states on free atoms' orbitals, made orthogonal by Löwdin's method, and our own script averages over energy, so counts and shares are approximate.", "A shell's centre is the mean energy of the middle 80% of its filled states, over all its element's atoms, and its marks are the means around their 10% and 90% points. Its count includes its share of the bonds, so a formally empty shell has one too.", "Energies are from the Fermi level, and states are counted down to −12 eV, or −17 for La 5d, Si 3p, As 4s and As 4p. A shell may have gaps between its marks, so its centre is a mean and needn't be a level. Weight in a distant band can pull a mark far out, and the centre too.", "Densities of states are of both spins, and are converged to about 5%, except beside narrow peaks and in dips. Those at the Fermi level are averaged over about 0.1 eV, so beside a steep edge they take in its tail.", "The rest of the states lies in shells that aren't named, such as most elements' outer s, or in no orbital, as between the atoms. Most metals' empty p shells aren't projected on, so their neighbours' counts and shares take in part of that weight.", "The d shell of La is wide enough to take in part of the neighbours' states, so its weight in the filled states and at the Fermi level can be too high.", "The f shell of La is empty in the free atom, so its count is mixed in from other states, and its weight in the filled states and at the Fermi level depends much on the projection."], "structure": {"cell": {"a": 4.327, "c": 8.349}, "sites": [["La", "2g", 0, 0, 0.2504], ["Pd", "1c", "1/3", "2/3", 0], ["Pd", "1f", "2/3", "1/3", 0.5], ["Si", "1d", "1/3", "2/3", 0.5], ["As", "1e", "2/3", "1/3", 0]], "relaxed_in": "r²SCAN", "starting_structure": "a calculated one from the Open Quantum Materials Database"}, "values": {"filled_shells": {"La 5d": {"electrons_per_atom": 1.9, "centre_eV": -2.4, "lower_mark_eV": null, "upper_mark_eV": -0.3}, "La 4f": {"electrons_per_atom": 0.2, "centre_eV": -1.61, "lower_mark_eV": -4.4, "upper_mark_eV": -0.2}, "Pd 4d": {"electrons_per_atom": 9.2, "centre_eV": -3.22, "lower_mark_eV": -4.4, "upper_mark_eV": -1.7}, "Si 3p": {"electrons_per_atom": 3.1, "centre_eV": -1.94, "lower_mark_eV": -4.2, "upper_mark_eV": -0.2}, "As 4s": {"electrons_per_atom": 1.5, "centre_eV": -11.04, "lower_mark_eV": -11.3, "upper_mark_eV": -7.6}, "As 4p": {"electrons_per_atom": 3.8, "centre_eV": -2.91, "lower_mark_eV": -4.9, "upper_mark_eV": -0.7}}, "states_at_the_fermi_level_per_eV_per_atom": 0.41, "mean_states_per_eV_per_atom_in_ranges_from_the_fermi_level": {"−1.5 to 0 eV": 0.72, "−0.3 to 0 eV": 0.82, "0 to 0.3 eV": 0.27, "0 to 1.5 eV": 0.48}, "shares_at_the_fermi_level_percent": {"Si 3p": 30, "La 5d": 29, "Pd 4d": 20, "As 4p": 10, "La 4f": 5, "the rest": 6}, "states_at_the_fermi_level_per_eV_per_atom_of_its_element": {"La 5d": 0.36, "La 4f": 0.056, "Pd 4d": 0.25, "Si 3p": 0.74, "As 4s": 0.008, "As 4p": 0.26}}, "ground_state": {"method": "r²SCAN", "program": "our DFT code", "energy_above_hull_meV_per_atom": 68, "magnetic_order": "none"}, "notes_on_the_results": {"notes": ["Part of La 5d lies far down, among the s bands, which pull its lower mark down to −7.0 eV, so that isn't given as a value.", "Within 1.5 eV of the Fermi level the density of states, per eV and atom and averaged over about 0.1 eV, is highest (0.97) at +0.95 eV. It stays above half of that from +0.73 to +1.28 eV. Within 1.5 eV of the Fermi level it is lowest (0.17) at +0.40 eV."]}, "run_times": {"this_property": ["Our DFT code, r²SCAN single point with density of states (6 atoms, 500 k-points, 2,592-point k-mesh for the density of states): 46 s on 4 vCPUs (AMD EPYC)."]}}